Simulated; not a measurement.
{"property": "formation energy and charge levels of a defect in a 2D semiconductor or insulator", "host": "monolayer MoTe₂ (2H)", "formula": "MoTe2", "defect": "Y on a site of Mo beside an adatom of H", "symbol": "Y_Mo–H_ad", "series": ["Atoms on a site of Mo, beside an adatom of H, in monolayer MoTe₂, with what is put in changing", "Monolayers with Y on the site of a cation beside H as an adatom, with the host changing"], "method": "Plane-wave PAW DFT in our DFT code, on a free-standing monolayer that repeats only in its plane, with no symmetry and no vibrations. r²SCAN+rVV10 made 106 rough relaxations in a cell of 36 sites at one k-point, from different sites, remade bonds, random moves and net spins, and from the lowest neutral shapes among 120 relaxations in a learned potential. The search had no starts from the learned potential PET-MAD. In 3,051 other cases its starts gave a neutral form over 0.1 eV (4% of a typical gap) below the other first starts' in 1.0%, and such a form of another defect in 2.4%. That test covered only neutral states. r²SCAN+rVV10 relaxed the lowest few at each charge in the main cell of 108 sites at Γ, and HSE06, which has no dispersion here, relaxed the lowest few of those, and each charge's shape at the next. r²SCAN+rVV10 also tried HSE06's lowest. rev-vdW-DF2 relaxed only r²SCAN+rVV10's lowest, or failing that HSE06's. Each of these three functionals has its own lattice, which is held. Forces were brought under 0.025 eV/Å. The charges from −2 to +2 were tried. The screened hybrid is a single point on HSE06's structure. It is r²SCAN with a share of exact exchange that follows the sheet's calculated screening, from 5% at short range to 100% at long range. Spin–orbit coupling is only in the values that name it, which are single points with any moment along the normal. Each listed charge's lowest state in the main cell was tested by our DFT code's search for lower electronic states. A charged cell is corrected to a lone defect by our own form of the dielectric-slab correction (after Komsa and others, Phys. Rev. X 4, 031044), with r²SCAN+rVV10's static polarisabilities and the far atoms' potentials. The large cell has 243 sites. VASP 6.6.1 repeated r²SCAN+rVV10's structures as single points.", "lab_check_and_known_error": "This kind missed its lab check for levels, sites and ionisation energies, and passed it for the type of doping. The levels were measured by tunnelling in Mo and W dichalcogenides on substrates, while these sheets are free, and are themselves uncertain by 0.1 to 0.35 eV. With spin–orbit shifts added, HSE06's one-electron levels missed 21 measured depths by 0.30 eV on average (14% of the gap, against a mark of 10%), mostly by being shallower, and ordered 87% of clearly different pairs rightly. Its charge transition levels missed 12 by 0.29 eV (15%), the screened hybrid's by 0.27 (14%), and both ordered only 55% rightly. HSE06 had the measured type of doping in 24 of 26 cases, and the site, shape or spin in 10 of 14, some of them measured on thicker crystals, and two hosts' ionisation energies missed by 3% on average. Before doubtful measurements were set aside those were 25 of 29, 10 of 15 and, for three hosts, 6%. No formation energy was checked against a measurement. In r²SCAN+rVV10, and mostly in Mo and W dichalcogenides, a cell about twice as large moved formation energies and levels by 0.02 eV on average (under 1% of the mean energy or gap), though a shallow carrier's can move by 0.2. In that functional VASP repeated 49 formation energies to 0.02 eV on average (0.7% of their mean size), and 99 levels to under 0.01 eV (0.3% of the gap). In 59 cases from across this kind, a search with three times the starts found an HSE06 state that was over 0.1 eV lower (4% of a typical gap) at 10 of 195 charges, by up to 0.85 eV, though at none in a Mo or W dichalcogenide.", "definitions": "A defect counts as named while its guests stay near their sites and no other atom leaves its own by most of a bond. Other defects of the same atoms, such as swaps, weren't searched in full. Charge transition levels are thermodynamic, between the lowest shapes and spins found at each charge, and include the weakly screened energy of charging a sheet in vacuum. Of the band gaps, only the screened hybrid's and G₀W₀'s have that energy too, so a level just beyond another method's edge (a negative depth) can be inside a free sheet's gap. The screened hybrid's depths can be a few tenths of an eV too large, as its gap is mostly wider than G₀W₀'s and lacks spin–orbit coupling. A substrate or a dielectric would narrow the gap, and make donors and acceptors shallower. A carrier spreads over the cell if its mean weight on the outer half of the atoms is over 60% of that on all. A charge that is only such a carrier isn't counted, and a method that doesn't hold a charge has no value for its levels. A defect that is positive at mid-gap acts as a donor, and one that is negative as an acceptor, while a neutral one may still be a deep trap. There two charges are given where a level lies within 0.1 eV, and a neutral defect's spread carrier counts as given up. The screening length is 2π times the in-plane polarisability. One-electron levels are Kohn–Sham eigenvalues above that method's valence band, aligned by the far atoms with no charge correction. They're among the ten bands on either side of the last filled one, less those that spread over the cell. Without spin or spin–orbit coupling each holds two electrons. HSE06's solid reservoirs have r²SCAN+rVV10's cells, which are scaled to its own minimum unless they hold layers, chains or molecules. In a limit that is rich in one of the host's elements, the monolayer sets the other's, and no further compound is considered. A method in which the monolayer is unstable against its elements has no such limits. Heights count from the bent sheet, and nearest atoms are in Å from the defect's middle, with z along the normal. Moments are Hirshfeld's. A small v is a vacancy.", "notes": ["In HSE06 and r²SCAN+rVV10 neutral Y_Mo–H_ad is metastable, since the same atoms are lower as another defect, which is described at the end. No barrier between them was calculated, and no other neutral value is of that form.", "Y_Mo–H_ad(+1) has another spin within 0.05 eV in HSE06, so its spin is undecided.", "Y_Mo–H_ad(+1) has opposed moments in HSE06, which favours them, so it may be a broken-symmetry stand-in for the true spin state. Its largest moment is 0.7 μB there, and 0.6 in r²SCAN+rVV10.", "Y_Mo–H_ad(0) has another spin within 0.05 eV in HSE06, so its spin is undecided.", "Y_Mo–H_ad(0) ended with other moments in r²SCAN+rVV10 with spin–orbit coupling than it started with.", "Y_Mo–H_ad(-1) is counted, in r²SCAN+rVV10 and the runs that start from it, with another shape. There: One Y lies on a site of Mo, with 1 H at 2.15 Å, 6 Te at 2.91, 2.95 (×2), 2.96 (×2) and 3.04 Å and 6 Mo at 3.58, 3.61, 3.65 (×2) and 3.70 (×2) Å. One H lies 2.05 Å along the normal and 0.65 Å sideways from a site of Mo, with 1 Te at 1.84 Å and 1 Y at 2.15 Å. The Y and the H are 2.16 Å apart.", "Y_Mo–H_ad(-1) has opposed moments in HSE06, which favours them, so it may be a broken-symmetry stand-in for the true spin state. Its largest moment is 0.6 μB there, and 0.5 in r²SCAN+rVV10.", "In HSE06 the level to the charge +2 lies well inside the valence band, and isn't listed.", "In HSE06 the charge +1 is stable over less than 0.15 eV, which is within the method's error."], "host_values": {"lattice_constants_Å": {"HSE06": [3.512], "r²SCAN+rVV10": [3.54], "rev-vdW-DF2": [3.538]}, "bonds_in_HSE06_Å": {"Mo–Te": [2.7]}, "band_gap_eV": {"HSE06": 1.57, "screened hybrid": 1.9, "r²SCAN+rVV10": 1.17, "rev-vdW-DF2": 1.11, "r²SCAN+rVV10 with spin–orbit coupling": 1.04, "G₀W₀ from r²SCAN, on HSE06's structure": 1.67}, "valence_band_from_the_vacuum_eV": {"HSE06": -5.22, "screened hybrid": -5.4, "r²SCAN+rVV10": -5.08, "rev-vdW-DF2": -5.08, "r²SCAN+rVV10 with spin–orbit coupling": -4.95}, "static_screening_length_in_r²SCAN+rVV10_Å": 67.6, "carriers_trapped_by_the_perfect_sheet": {"about": "In the same cells and methods, the sheet with no defect was searched for a pair of holes or of electrons that traps itself, from joined atoms and broken bonds, and in HSE06 for a single carrier, from a few distortions. A positive depth means that they are lower trapped than in the band, and a negative one that the state is metastable. No barrier to trapping was calculated, and none of this was checked against a measurement.", "states": [{"carriers": "an electron", "structure_in_HSE06": "No bond is made or broken. The largest moment is 0.78 μB, on Mo.", "transition": "(0/-1)", "below_the_conduction_band_eV": {"HSE06": -0.06, "screened hybrid": 0.02}}, {"carriers": "two electrons", "structure_in_HSE06": "No bond is made or broken. The largest moment is 0.80 μB, on Mo.", "transition": "(0/-2)", "below_the_conduction_band_eV": {"HSE06": -0.33, "screened hybrid": -0.24}}]}, "formation_energy_eV_per_formula_unit": {"HSE06": -1.0, "r²SCAN+rVV10": -0.66, "rev-vdW-DF2": -0.53}}, "formation_energy_when_neutral_eV": {"caution": "Some of these results are doubtful; see the notes after them.", "from hcp Y, H₂ gas and bcc Mo": {"HSE06": -0.03, "r²SCAN+rVV10": -0.25, "rev-vdW-DF2": -0.01, "r²SCAN+rVV10 in the large cell": -0.25, "r²SCAN+rVV10 in VASP": -0.23}, "on the two limits": "They are lower bounds, since a guest's own compounds with the host's elements may form first, which can raise them by several eV.", "Mo-rich, with Y from hcp Y and H from H₂ gas": {"HSE06": -0.03, "r²SCAN+rVV10": -0.25, "rev-vdW-DF2": -0.01}, "Te-rich, with Y from hcp Y and H from H₂ gas": {"HSE06": -1.03, "r²SCAN+rVV10": -0.91, "rev-vdW-DF2": -0.54}, "notes_on_the_results": {"caution": ["At the charge 0 the same atoms were 1.0 eV lower as another defect, in HSE06, which isn't counted."]}}, "energy_to_part_it_into_its_two_neutral_defects_eV": {"HSE06": 1.08, "r²SCAN+rVV10": 1.06, "rev-vdW-DF2": 1.21}, "charge_with_the_Fermi_level_at_mid_gap": {"HSE06": "-1", "screened hybrid": "-1", "r²SCAN+rVV10": "-1", "rev-vdW-DF2": "-1"}, "charges_stable_within_the_gap": {"HSE06": [1, 0, -1, -2], "screened hybrid": [1, 0, -1, -2]}, "charge_transition_levels": [{"transition": "(+1/0)", "caution": "Some of these results are doubtful; see the notes after them.", "from_the_vacuum_eV": {"HSE06": -5.16, "screened hybrid": -5.14, "r²SCAN+rVV10": -5.17, "rev-vdW-DF2": -5.22, "r²SCAN+rVV10 with spin–orbit coupling": -5.13, "r²SCAN+rVV10 in the large cell": -5.18, "r²SCAN+rVV10 in VASP": -5.17}, "above_the_valence_band_eV": {"HSE06": 0.06, "screened hybrid": 0.26, "r²SCAN+rVV10": -0.09, "rev-vdW-DF2": -0.14, "r²SCAN+rVV10 with spin–orbit coupling": -0.19, "r²SCAN+rVV10 in the large cell": -0.11}, "below_the_conduction_band_eV": {"HSE06": 1.51, "screened hybrid": 1.64, "r²SCAN+rVV10": 1.26, "rev-vdW-DF2": 1.25, "r²SCAN+rVV10 with spin–orbit coupling": 1.23, "r²SCAN+rVV10 in the large cell": 1.28}, "notes_on_the_results": {"caution": ["At the charge 0 the same atoms were 1.0 eV lower as another defect, in HSE06, which isn't counted."]}}, {"transition": "(0/-1)", "caution": "Some of these results are doubtful; see the notes after them.", "from_the_vacuum_eV": {"HSE06": -4.59, "screened hybrid": -4.56, "r²SCAN+rVV10": -4.59, "rev-vdW-DF2": -4.63, "r²SCAN+rVV10 with spin–orbit coupling": -4.57, "r²SCAN+rVV10 in the large cell": -4.61, "r²SCAN+rVV10 in VASP": -4.6}, "above_the_valence_band_eV": {"HSE06": 0.63, "screened hybrid": 0.84, "r²SCAN+rVV10": 0.48, "rev-vdW-DF2": 0.45, "r²SCAN+rVV10 with spin–orbit coupling": 0.38, "r²SCAN+rVV10 in the large cell": 0.47}, "below_the_conduction_band_eV": {"HSE06": 0.94, "screened hybrid": 1.06, "r²SCAN+rVV10": 0.69, "rev-vdW-DF2": 0.66, "r²SCAN+rVV10 with spin–orbit coupling": 0.66, "r²SCAN+rVV10 in the large cell": 0.71}, "notes_on_the_results": {"caution": ["At the charge -1, r²SCAN+rVV10 has another shape or spin than HSE06, and rev-vdW-DF2 starts from that. At the charge 0 the same atoms were 1.0 eV lower as another defect, in HSE06, which isn't counted. At the charge -1 the same atoms were 0.9 eV lower as another defect, in r²SCAN+rVV10's rough search, which isn't counted."]}}, {"transition": "(-1/-2)", "caution": "Some of these results are doubtful; see the notes after them.", "from_the_vacuum_eV": {"HSE06": -3.81, "screened hybrid": -3.84, "r²SCAN+rVV10": -3.88, "rev-vdW-DF2": -3.96, "r²SCAN+rVV10 with spin–orbit coupling": -3.86, "r²SCAN+rVV10 in the large cell": -3.92, "r²SCAN+rVV10 in VASP": -3.89}, "above_the_valence_band_eV": {"HSE06": 1.41, "screened hybrid": 1.56, "r²SCAN+rVV10": 1.19, "rev-vdW-DF2": 1.12, "r²SCAN+rVV10 with spin–orbit coupling": 1.08, "r²SCAN+rVV10 in the large cell": 1.16}, "below_the_conduction_band_eV": {"HSE06": 0.16, "screened hybrid": 0.34, "r²SCAN+rVV10": -0.02, "rev-vdW-DF2": -0.01, "r²SCAN+rVV10 with spin–orbit coupling": -0.05, "r²SCAN+rVV10 in the large cell": 0.02}, "notes_on_the_results": {"caution": ["At the charge -1, r²SCAN+rVV10 has another shape or spin than HSE06, and rev-vdW-DF2 starts from that. At the charge -1 the same atoms were 0.9 eV lower as another defect, in r²SCAN+rVV10's rough search, which isn't counted. At the charge -2 the same atoms were 0.8 eV lower as another defect, in r²SCAN+rVV10's rough search, which isn't counted."]}}], "agreement_of_the_methods": "HSE06, r²SCAN+rVV10 and rev-vdW-DF2 agree on the sign of the formation energy from the elements, and span 0.24 eV, or 96% of the largest. HSE06, screened hybrid, r²SCAN+rVV10 and rev-vdW-DF2 agree on its charge at mid-gap. From the vacuum, the 4 functionals' (+1/0) levels span 0.08 eV, or 5% of HSE06's gap. From the vacuum, the 4 functionals' (0/-1) levels span 0.07 eV, or 4% of HSE06's gap. From the vacuum, the 4 functionals' (-1/-2) levels span 0.15 eV, or 10% of HSE06's gap.", "states": [{"charge": 1, "method": "HSE06", "net_spin_μB": 1, "structure": "One Y lies on a site of Mo, with 1 H at 2.17 Å, 6 Te at 2.91, 2.93, 2.96 (×2), 2.97 and 3.10 Å and 6 Mo at 3.65, 3.68 (×4) and 3.70 Å. One H lies 2.03 Å along the normal and 0.76 Å sideways from a site of Mo, with 1 Te at 1.79 Å and 1 Y at 2.17 Å. The Y and the H are 2.17 Å apart.", "largest_moments_μB": ["Mo 0.68", "Mo -0.63", "Mo 0.57", "Mo 0.44", "Mo -0.37", "Mo 0.29", "Mo -0.15"], "Bader_charges_e": ["Y +1.66", "H -0.25"], "one_electron_levels_in_the_gap_eV": {"HSE06": ["0.67: up, empty, 65% on Mo, 28% on Te, 5% on Y", "1.12: up, empty, 71% on Mo, 27% on Te", "1.48: up, empty, 57% on Mo, 39% on Te", "0.67: down, empty, 66% on Mo, 28% on Te, 5% on Y", "0.74: down, empty, 64% on Mo, 28% on Te, 6% on Y", "1.28: down, empty, 66% on Mo, 32% on Te"], "r²SCAN+rVV10 with spin–orbit coupling": ["0.19 (×2): empty", "0.26: empty", "0.77: empty", "0.88: empty"]}, "charge_correction_eV": 0.63, "nearest_atoms": ["Y -0.18 0.31 0.00", "H 0.18 -0.31 2.05", "Te 1.88 -0.88 1.99", "Te -2.18 -0.80 1.89", "Te 1.77 -0.81 -1.85", "Te -0.19 2.60 -1.86", "Te -2.15 -0.80 -1.86", "Te -0.20 2.61 1.86", "Te -0.22 -3.70 1.77", "Mo 1.71 -2.84 0.04", "Mo 3.47 0.29 0.04", "Mo -1.97 3.55 -0.01", "Mo -3.87 0.28 0.00", "Mo 1.58 3.55 0.01", "Mo -2.10 -2.81 0.02", "Te 3.29 2.39 1.77"], "next_states_found": [{"higher_by_eV": {"HSE06": 0.02}, "net_spin_μB": 3, "structure": "One Y lies on a site of Mo, with 1 H at 2.18 Å, 6 Te at 2.91, 2.94 (×2), 2.96 (×2) and 3.11 Å and 6 Mo at 3.65, 3.68 (×4) and 3.70 Å. One H lies 2.03 Å along the normal and 0.77 Å sideways from a site of Mo, with 1 Te at 1.78 Å and 1 Y at 2.18 Å. The Y and the H are 2.18 Å apart."}]}, {"charge": 0, "method": "HSE06", "net_spin_μB": 2, "structure": "One Y lies on a site of Mo, with 1 H at 2.17 Å, 6 Te at 2.90, 2.94 (×2), 2.95, 2.98 and 3.07 Å and 6 Mo at 3.55, 3.59, 3.66, 3.69 (×2) and 3.71 Å. One H lies 2.04 Å along the normal and 0.74 Å sideways from a site of Mo, with 1 Te at 1.79 Å and 1 Y at 2.17 Å. The Y and the H are 2.18 Å apart.", "largest_moments_μB": ["Mo 0.64", "Mo 0.61", "Mo 0.46", "Mo 0.37", "Mo 0.15", "Mo -0.13", "Mo 0.10"], "Bader_charges_e": ["Y +1.64", "H -0.25"], "one_electron_levels_in_the_gap_eV": {"HSE06": ["1.09: up, empty, 69% on Mo, 30% on Te", "1.51: up, empty, 57% on Mo, 41% on Te", "0.74: down, empty, 63% on Mo, 28% on Te, 6% on Y", "0.87: down, empty, 66% on Mo, 28% on Te, 6% on Y"], "r²SCAN+rVV10 with spin–orbit coupling": ["0.23: empty", "0.32: empty", "0.94 (×2): empty"]}, "nearest_atoms": ["Y 0.20 -0.30 0.01", "H -0.20 0.30 2.07", "Te 0.19 2.05 1.99", "Te -1.81 -1.48 1.87", "Te 0.17 1.92 -1.86", "Te 2.13 -1.45 -1.86", "Te -1.77 -1.45 -1.85", "Te 2.14 -1.47 1.89", "Te -3.32 1.67 1.76", "Mo 1.98 2.77 0.05", "Mo -1.59 2.89 0.03", "Mo 3.79 -0.33 0.02", "Mo 2.10 -3.45 0.00", "Mo -1.73 -3.47 0.00", "Mo -3.50 -0.42 0.01", "Te 3.72 1.69 1.81"], "next_states_found": [{"higher_by_eV": {"HSE06": 0.01}, "net_spin_μB": 0, "structure": "One Y lies on a site of Mo, with 1 H at 2.17 Å, 6 Te at 2.91, 2.94 (×3), 2.97 and 3.07 Å and 6 Mo at 3.56, 3.60, 3.66, 3.69 (×2) and 3.70 Å. One H lies 2.03 Å along the normal and 0.76 Å sideways from a site of Mo, with 1 Te at 1.80 Å and 1 Y at 2.17 Å. The Y and the H are 2.17 Å apart. Its moments are opposed (a broken-symmetry state), so this isn't a true gap between multiplets."}, {"higher_by_eV": {"HSE06": 0.18}, "net_spin_μB": 0, "structure": "One Y lies 0.07 Å sideways from a site of Mo, with 1 H at 2.16 Å, 6 Te at 2.88, 2.96 (×4) and 3.01 Å and 6 Mo at 3.50 (×2), 3.62 (×2) and 3.75 (×2) Å. One H lies 2.13 Å along the normal and 0.58 Å sideways from a site of Mo, with 1 Te at 1.78 Å and 1 Y at 2.16 Å. The Y and the H are 2.16 Å apart."}]}, {"charge": -1, "method": "HSE06", "net_spin_μB": 1, "structure": "One Y lies on a site of Mo, with 1 H at 2.16 Å, 6 Te at 2.90, 2.93 (×2), 2.95 (×2) and 3.06 Å and 6 Mo at 3.59 (×2), 3.62 (×2) and 3.69 (×2) Å. One H lies 2.08 Å along the normal and 0.57 Å sideways from a site of Mo, with 1 Te at 1.78 Å and 1 Y at 2.16 Å. The Y and the H are 2.16 Å apart.", "largest_moments_μB": ["Mo 0.60", "Mo 0.60", "Mo -0.31", "Mo -0.31", "Mo 0.27", "Mo 0.27", "Mo -0.10"], "Bader_charges_e": ["Y +1.63", "H -0.26"], "one_electron_levels_in_the_gap_eV": {"HSE06": ["0.13: up, filled, 73% on Mo, 24% on Te", "1.30: up, empty, 63% on Mo, 34% on Te", "0.11: down, filled, 72% on Mo, 25% on Te", "0.99: down, empty, 65% on Mo, 28% on Te, 6% on Y"], "r²SCAN+rVV10 with spin–orbit coupling": ["0.06: filled", "0.10: filled", "0.44: empty", "0.94: empty"]}, "charge_correction_eV": 0.65, "nearest_atoms": ["Y -0.24 0.14 0.01", "H 0.24 -0.14 2.10", "Te 1.78 -1.03 1.99", "Te -0.26 2.42 1.89", "Te -2.22 -0.99 1.89", "Te 1.67 -0.97 -1.87", "Te -0.24 2.39 -1.87", "Te -2.19 -0.99 -1.87", "Mo 3.35 0.12 0.05", "Mo 1.57 -2.96 0.05", "Mo 1.54 3.29 0.02", "Mo -2.08 -2.98 0.02", "Mo -1.98 3.39 0.00", "Mo -3.92 0.02 0.00", "Te -0.27 -3.92 1.80", "Te 3.26 2.19 1.80"]}, {"charge": -2, "method": "HSE06", "net_spin_μB": 0, "structure": "One Y lies on a site of Mo, with 1 H at 2.15 Å, 6 Te at 2.92 (×2), 2.94 (×2), 2.96 and 3.03 Å and 6 Mo at 3.59 (×2) and 3.62 (×4) Å. One H lies 2.03 Å along the normal and 0.63 Å sideways from a site of Mo, with 1 Te at 1.86 Å and 1 Y at 2.15 Å. The Y and the H are 2.15 Å apart.", "Bader_charges_e": ["Y +1.62", "H -0.22"], "one_electron_levels_in_the_gap_eV": {"HSE06": ["0.04: filled, 58% on Mo, 34% on Te, 6% on Y", "0.28: filled, 66% on Mo, 28% on Te, 5% on Y", "0.31: filled, 65% on Mo, 30% on Te, 5% on Y"], "r²SCAN+rVV10 with spin–orbit coupling": ["0.01 (×2): filled", "0.13 (×2): filled", "0.24 (×2): filled"]}, "charge_correction_eV": 2.63, "nearest_atoms": ["Y -0.12 0.29 -0.02", "H 0.12 -0.29 2.04", "Te 1.88 -0.87 1.95", "Te -2.07 -0.83 1.90", "Te -0.12 2.54 1.88", "Te 1.82 -0.83 -1.88", "Te -2.05 -0.83 -1.89", "Te -0.11 2.53 -1.89", "Te -0.12 -3.75 1.77", "Mo 3.47 0.27 0.03", "Mo -3.72 0.26 0.00", "Mo -1.96 -2.82 0.02", "Mo 1.66 3.44 0.00", "Mo -1.89 3.45 -0.01", "Mo 1.74 -2.82 0.03", "Te 3.38 2.33 1.78"]}], "lowest_neutral_shapes_of_the_search": [{"method": "r²SCAN+rVV10, roughly, in the small cell", "above_the_lowest_eV": 0.0, "net_spin_μB": 2, "structure": "One Y lies 0.06 Å sideways from a site of Mo, with 1 H at 2.16 Å, 6 Te at 2.91, 2.94 (×3), 2.99 and 3.05 Å and 6 Mo at 3.54, 3.58 and 3.70 (×4) Å. One H lies 2.00 Å along the normal and 0.78 Å sideways from a site of Mo, with 1 Te at 1.84 Å and 1 Y at 2.16 Å. The Y and the H are 2.16 Å apart."}, {"method": "r²SCAN+rVV10, roughly, in the small cell", "above_the_lowest_eV": 0.27, "net_spin_μB": 2, "structure": "One Y lies 0.19 Å sideways from a site of Mo, with 6 Te at 2.90 (×4), 2.93 and 2.98 Å and 6 Mo at 3.46 (×2), 3.69 (×2) and 3.90 (×2) Å. One H lies 1.45 Å beyond the sheet's outer plane of atoms, leaning from its nearest atom, with 1 Te at 1.68 Å. The Y and the H are 4.43 Å apart."}], "the_same_neutral_atoms_as_another_defect": {"lower_by_eV": {"HSE06": 0.98, "r²SCAN+rVV10": 0.98}, "method": "HSE06", "net_spin_μB": 2, "structure": "One Y lies on a site of Mo, with 1 H at 2.30 Å, 6 Te at 2.94 Å and 6 Mo at 3.58 (×2), 3.64 (×2) and 3.66 (×2) Å. One H lies in the sheet's middle plane, bridging two atoms, with 2 Mo at 1.91 Å and 1 Y at 2.30 Å. The Y and the H are 2.28 Å apart."}, "run_times": ["r²SCAN+rVV10 single point in our DFT code (36 atoms): 14 s on 4 vCPUs (AMD EPYC).", "r²SCAN+rVV10 rough relaxations of the search, up to eight in turn, in our DFT code, 18 runs (37 atoms): 60 to 1,242 s each on 4 vCPUs (AMD EPYC 9755).", "relaxations with a learned potential, and not DFT (37 atoms): 5 s on one shared H100.", "r²SCAN+rVV10 single point in our DFT code, 7 runs (108 to 109 atoms): 46 to 291 s each on 16 vCPUs (AMD EPYC, AMD EPYC 9755).", "r²SCAN+rVV10 relaxation in our DFT code, 21 runs (109 atoms): 205 to 629 s each on 16 vCPUs (AMD EPYC 9755, Intel Xeon 6975P-C, Intel Xeon Platinum 8488C).", "HSE06 single point in our DFT code (108 atoms): 408 s on 16 vCPUs (AMD EPYC).", "HSE06 relaxation in our DFT code, 23 runs (109 atoms): 16 to 109 s each on one H100.", "r²SCAN+rVV10 search for a lower electronic state in our DFT code, 6 runs (109 atoms): 1,002 to 1,322 s each on 16 vCPUs (AMD EPYC 9755).", "HSE06 search for a lower electronic state in our DFT code, 6 runs (109 atoms): 77 to 354 s each on one H100.", "r²SCAN+rVV10 search for a lower electronic state in our DFT code, in which at least one calculation stopped for want of memory, 2 runs (109 atoms): 499 to 528 s each on 16 vCPUs (AMD EPYC 9755).", "r²SCAN+rVV10 search for a lower electronic state in our DFT code, 2 runs (109 atoms): 77 to 98 s each on one H100.", "screened hybrid single point in our DFT code (108 atoms): 43 s on one H200.", "screened hybrid single point with a search for a lower electronic state in our DFT code, 5 runs (109 atoms): 70 to 207 s each on one H100.", "rev-vdW-DF2 single point in our DFT code (108 atoms): 52 s on 16 vCPUs (AMD EPYC).", "rev-vdW-DF2 relaxation with a search for a lower electronic state in our DFT code, 5 runs (109 atoms): 222 to 794 s each on 16 vCPUs (AMD EPYC 9755).", "r²SCAN+rVV10 spin–orbit single point in our DFT code (108 atoms): 17 s on one H100.", "r²SCAN+rVV10 spin–orbit single point with a search for a lower electronic state in our DFT code, 5 runs (109 atoms): 28 to 157 s each on one H100.", "r²SCAN+rVV10 single point in our DFT code (243 atoms): 19 s on one H200.", "r²SCAN+rVV10 relaxation in our DFT code, 5 runs (244 atoms): 29 to 60 s each on one H100."]}